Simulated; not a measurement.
{"formula": "NbRh6Pt2", "space_group": "C2/m", "property": "orbital make-up of the electronic states", "method": {"name": "r²SCAN, with Löwdin's projections of the states", "program": "our DFT code", "known_error": "In our tests on 61 crystals, our DFT code and VASP agreed within 0.05 eV on a centre and 1 point on a share nine times in ten, but another choice of orbitals often changes a share by 10 to 60% of itself, and typically moves a centre by 0.1 eV, or by 0.3 for an early metal's d and 0.7 for a metal's p."}, "notes": ["Our DFT code projects the states on free atoms' orbitals, made orthogonal by Löwdin's method, and our own script averages over energy, so counts and shares are approximate.", "A shell's centre is the mean energy of the middle 80% of its filled states, over all its element's atoms, and its marks are the means around their 10% and 90% points. Its count includes its share of the bonds, so a formally empty shell has one too.", "Energies are from the Fermi level, and states are counted down to −12 eV, or −17 for Nb 4d. A shell may have gaps between its marks, so its centre is a mean and needn't be a level. Weight in a distant band can pull a mark far out, and the centre too.", "Densities of states are of both spins, and are converged to about 5%, except beside narrow peaks and in dips. Those at the Fermi level are averaged over about 0.1 eV, so beside a steep edge they take in its tail.", "The rest of the states lies in shells that aren't named, such as most elements' outer s, or in no orbital, as between the atoms. Most metals' empty p shells aren't projected on, so their neighbours' counts and shares take in part of that weight.", "These states are calculated without spin–orbit coupling, which would split Pt 5d."], "structure": {"cell": {"a": 8.62, "b": 3.87, "c": 8.178, "beta": 107.88}, "sites": [["Nb", "2a", 0, 0, 0], ["Rh", "4i", 0.0021, 0, 0.3321], ["Rh", "4i", 0.3355, 0, 0.1146], ["Rh", "4i", 0.3387, 0, 0.4489], ["Pt", "4i", 0.3326, 0, 0.7767]], "relaxed_in": "r²SCAN", "starting_structure": "a calculated one from the Alexandria database"}, "values": {"filled_shells": {"Nb 4d": {"electrons_per_atom": 4.0, "centre_eV": -3.22, "lower_mark_eV": -5.9, "upper_mark_eV": -0.7}, "Rh 4d": {"electrons_per_atom": 8.2, "centre_eV": -2.84, "lower_mark_eV": -5.4, "upper_mark_eV": -0.6}, "Pt 5d": {"electrons_per_atom": 8.8, "centre_eV": -3.93, "lower_mark_eV": -5.7, "upper_mark_eV": -1.1}}, "states_at_the_fermi_level_per_eV_per_atom": 1.01, "mean_states_per_eV_per_atom_in_ranges_from_the_fermi_level": {"−1.5 to 0 eV": 1.25, "−0.3 to 0 eV": 1.15, "0 to 0.3 eV": 1.03, "0 to 1.5 eV": 0.78}, "shares_at_the_fermi_level_percent": {"Rh 4d": 73, "Pt 5d": 17, "Nb 4d": 4, "the rest": 6}, "states_at_the_fermi_level_per_eV_per_atom_of_its_element": {"Nb 4d": 0.37, "Rh 4d": 1.1, "Pt 5d": 0.78}}, "ground_state": {"method": "r²SCAN", "program": "our DFT code", "energy_above_hull_meV_per_atom": 32, "magnetic_order": "none"}, "notes_on_the_results": {"notes": ["Within 1.5 eV of the Fermi level the density of states, per eV and atom and averaged over about 0.1 eV, is highest (1.45) at the lower end of that range. Within 1.5 eV of the Fermi level it is lowest (0.48) at the upper end of that range."]}, "run_times": {"this_property": ["Our DFT code, r²SCAN single point with density of states (9 atoms, 500 k-points, 3,249-point k-mesh for the density of states): 47 s on 16 vCPUs (AMD EPYC)."]}}